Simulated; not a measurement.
{"formula": "Sr2TbPaS6", "space_group": "P2_1/c", "property": "band gap", "method": {"name": "HSE06, without phonons or spin–orbit coupling, but for the values that name the coupling", "program": "our DFT code", "known_error": "In our three tests on gaps that end in an empty f level, HSE06 without spin–orbit coupling lay 0 to 1.1 eV above the measured optical gap."}, "notes": ["Real 4f levels can lie within the gap, and absorb light below it.", "Coordinates of k are in the reciprocal axes of the conventional cell.", "The remaining notes are on the crystal's structure and ground state.", "Few compounds of Pa have been made, so a missing competing phase is likelier than usual.", "Tb is calculated as trivalent, with its 4f electrons held in the core, so their moment and levels are left out. Its PAW file is pslibrary's, regenerated with an added f projector that was set by agreement with VASP.", "The ground state's values with spin–orbit coupling are our DFT code's without it, plus the changes that VASP finds in r²SCAN, since our DFT code can't add it with our PAW files that hold 4f electrons in the core."], "caution": "The crystal's structure or ground state is in some doubt; see the notes after the results.", "structure": {"cell": {"a": 6.908, "b": 7.433, "c": 12.204, "beta": 124.16}, "sites": [["Sr", "4e", 0.2211, 0.0822, 0.749], ["Tb", "2a", 0, 0, 0], ["Pa", "2d", 0.5, 0, 0.5], ["S", "4e", 0.1317, 0.1888, 0.4403], ["S", "4e", 0.2558, 0.6981, 0.4375], ["S", "4e", 0.3725, 0.0385, 0.2539]], "relaxed_in": "r²SCAN+rVV10", "starting_structure": "a calculated one from the Alexandria database"}, "values": {"band_gap_eV": 3.2, "gap_type": "direct", "valence_top_at": "zone-boundary point k = (0.5, 0, 0)", "conduction_bottom_at": "zone-boundary point k = (0.5, 0, 0)", "least_direct_gap_eV": 3.2, "band_gap_with_spin_orbit_eV": 2.96, "least_direct_gap_with_spin_orbit_eV": 2.96}, "ground_state": {"method": "r²SCAN+rVV10", "program": "our DFT code", "energy_above_hull_meV_per_atom": 0, "band_gap_eV": 2.28, "band_gap_with_spin_orbit_eV": 2.04, "magnetic_order_without_4f_moments": "none"}, "notes_on_the_results": {"notes": ["The gap with spin–orbit coupling is HSE06's, less the 0.24 eV that the coupling takes from the gap in VASP's r²SCAN on this structure. That is only an estimate, and may be too wide, since VASP's band edges weren't searched for. The least direct gap with it is estimated in the same way. The coupling can't be added in our DFT code, since our PAW files with 4f electrons in the core are only scalar-relativistic.", "The remaining notes are on the crystal's structure and ground state.", "The ground state's band edges weren't searched for again with spin–orbit coupling, so its gap with that may be too wide."]}, "run_times": {"this_property": ["Our DFT code, HSE06 single point with band energies (20 atoms, 24 k-points, bands at 5 k-points): 3.4 min on 32 vCPUs (Intel Xeon)."]}}